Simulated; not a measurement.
{"material": "amorphous Ba₀.₈Hf₀.₂O₁.₂ on 4H-SiC", "family": "amorphous insulators on GaN and silicon carbide", "design": {"channel": "4H-SiC", "host": "Ba", "guest": "Hf", "share": 0.2, "nitrogen": 0}, "what": "one cell of amorphous Ba₀.₈Hf₀.₂O₁.₂", "formula": "Ba32Hf8O48", "method": "Quenched from the melt with the learned potential PET-MAD, which also gave the vibrations, and relaxed with its cell in r²SCAN (our DFT code). The gap with vibrations is from one snapshot, so its difference from the gap at rest is noisy. A gap is at Γ. It passes over one filled level for every 20 anions, and up to as many empty ones that are spread over fewer than ten atoms. Our DFT code is version 0.2.0, and VASP is version 6.6.1, in our patched build r10. PET-MAD gives forces in two ways, as the gradient of its energy and by a quicker direct prediction, which needn't agree with it. This cell was quenched with the gradient, and the glasses in the method's own check against measurements with the direct forces. The optical permittivity is from r²SCAN in VASP.", "check_against_measurements": {"summary": "Barriers for holes were compared with 18 photoemission values from three groups, mostly of simple oxides on GaN. A change of insulator within one group's values was 0.63 eV off, against 1.03 eV for predicting no change, but among the metal oxides alone it was hardly better than predicting no change. Barriers for electrons failed the same check (1.6 eV off, no better than no change), and oxynitrides, the interface's own dipole and the other properties are unchecked.", "properties": {"barrier for holes": {"bar": "missed, with an error in a change of 0.63 eV, where 0.5 was allowed and predicting no change gives 1.03", "least_change_taken_as_resolved": "0.65 eV"}}, "failed": {"barrier for electrons": "an error in a change of 1.63 eV, against a bar of 0.50 and 1.60 for predicting no change"}}, "known_limit": "Against 12 measured cases on GaN and SiC, ten of this method's conduction edges were within about 0.8 eV, as often high as low. MgO's was about 3 eV too low, and that of an oxide of Al and Ti 1.5 eV too high. So a change in the barrier for electrons between insulators was no better than predicting none.", "caveats": ["By our own rule, a cell is partly crystallised if its cations' strongest Bragg peak is over half a perfect crystal's. Glassy ones have 0.15 to 0.4 of it, and some lie between.", "The hybrid's gaps of these glasses can miss those of real films by about 2 eV either way. Silica's is 9.9 eV against a measured 8.9 (Afanas'ev and Stesmans, 2000), and MgO's barriers on GaN are 2.3 eV for holes and 0.1 for electrons, against a measured 1.2 and 2.8 (Supardan and colleagues, 2019)."], "quench_ps": 13.8, "partly_crystallised": false, "density_g_cm3": 5.746, "optical_permittivity_zz": 3.516, "gap_ev": {"r2scan": 2.832, "hse06": 3.698, "dielectric_dependent_pbe0": 4.699, "dielectric_dependent_pbe0_with_vibrations": 4.467}, "cations": {"Ba": {"anions_around": 5.406, "median_bond_angstrom": 2.699}, "Hf": {"anions_around": 4.75, "median_bond_angstrom": 2.014}}, "largest_force_left_ev_angstrom": 0.012, "structure_from_learned_potential": {"lattice_angstrom": [[12.388, 0.0, 0.0], [0.0, 12.388, 0.0], [0.0, 0.0, 12.388]], "sites_fractional": [["Hf", 0.0915, 0.0546, 0.1462], ["O", 0.0816, 0.9898, 0.4492], ["Ba", 0.2186, 0.2756, 0.0378], ["Ba", 0.2087, 0.5442, 0.184], ["O", 0.8364, 0.36, 0.7274], ["Ba", 0.6672, 0.1783, 0.1058], ["Ba", 0.7167, 0.314, 0.3974], ["O", 0.3638, 0.5382, 0.3408], ["O", 0.2436, 0.0414, 0.1157], ["O", 0.5559, 0.3855, 0.2137], ["O", 0.3488, 0.9715, 0.8371], ["Hf", 0.4675, 0.3927, 0.0706], ["O", 0.8938, 0.8514, 0.9904], ["O", 0.1899, 0.318, 0.8418], ["O", 0.8064, 0.2473, 0.968], ["Ba", 0.2139, 0.4732, 0.4812], ["O", 0.9246, 0.7753, 0.4757], ["O", 0.5998, 0.1424, 0.4323], ["Ba", 0.7097, 0.5007, 0.8413], ["Ba", 0.1041, 0.1812, 0.467], ["Ba", 0.8435, 0.7483, 0.8146], ["Ba", 0.5679, 0.9002, 0.789], ["Ba", 0.5592, 0.541, 0.5804], ["Ba", 0.4297, 0.057, 0.0067], ["O", 0.3363, 0.5399, 0.6314], ["O", 0.8524, 0.1035, 0.5151], ["O", 0.5794, 0.4933, 0.0103], ["O", 0.2312, 0.7736, 0.5829], ["Ba", 0.3628, 0.4225, 0.8076], ["Ba", 0.1212, 0.7953, 0.4109], ["O", 0.5, 0.1014, 0.212], ["Ba", 0.1959, 0.862, 0.9079], ["O", 0.8625, 0.7147, 0.1902], ["O", 0.0338, 0.1285, 0.021], ["Ba", 0.6779, 0.5625, 0.1899], ["Ba", 0.7244, 0.7606, 0.5278], ["Ba", 0.9044, 0.5909, 0.3493], ["O", 0.5484, 0.3927, 0.7363], ["Ba", 0.9265, 0.5227, 0.6361], ["O", 0.0529, 0.944, 0.8048], ["O", 0.47, 0.7493, 0.6575], ["O", 0.4708, 0.2639, 0.978], ["O", 0.7575, 0.9453, 0.6776], ["Ba", 0.1868, 0.1232, 0.7661], ["Ba", 0.3647, 0.9546, 0.5774], ["Hf", 0.4303, 0.3955, 0.3269], ["O", 0.7072, 0.2092, 0.6251], ["O", 0.1033, 0.5829, 0.3578], ["O", 0.0828, 0.419, 0.0729], ["O", 0.5298, 0.7373, 0.1433], ["O", 0.4448, 0.9451, 0.3766], ["Ba", 0.1247, 0.5586, 0.9171], ["Ba", 0.6894, 0.8558, 0.0801], ["Ba", 0.8903, 0.0437, 0.8939], ["Ba", 0.4743, 0.6661, 0.9666], ["Hf", 0.9736, 0.7866, 0.1075], ["O", 0.5377, 0.3871, 0.449], ["O", 0.2821, 0.6817, 0.8304], ["O", 0.666, 0.7322, 0.899], ["Hf", 0.3257, 0.6907, 0.6775], ["O", 0.9759, 0.1672, 0.7152], ["O", 0.2732, 0.1354, 0.5858], ["O", 0.6312, 0.0276, 0.957], ["Ba", 0.878, 0.9653, 0.353], ["O", 0.547, 0.0484, 0.6448], ["O", 0.8183, 0.4235, 0.2592], ["O", 0.6406, 0.6385, 0.3872], ["Ba", 0.9406, 0.3096, 0.1563], ["Ba", 0.4711, 0.7296, 0.3311], ["Ba", 0.9702, 0.3281, 0.8738], ["Hf", 0.6914, 0.0523, 0.5701], ["O", 0.712, 0.0139, 0.2284], ["O", 0.1025, 0.7046, 0.0648], ["O", 0.0235, 0.9136, 0.1935], ["O", 0.348, 0.349, 0.1855], ["O", 0.9451, 0.562, 0.8316], ["O", 0.683, 0.9436, 0.4451], ["Ba", 0.6428, 0.2262, 0.8205], ["Ba", 0.3256, 0.1192, 0.3014], ["O", 0.3493, 0.4867, 0.0088], ["Ba", 0.4642, 0.238, 0.5738], ["Hf", 0.5819, 0.0223, 0.3312], ["Ba", 0.9742, 0.9466, 0.6201], ["Hf", 0.8697, 0.24, 0.6206], ["O", 0.7518, 0.6045, 0.6628], ["O", 0.9378, 0.3392, 0.5162], ["O", 0.3238, 0.3059, 0.4099], ["O", 0.0824, 0.1679, 0.2531]]}, "structure_after_r2scan": {"lattice_angstrom": [[11.524, 0.006, 0.098], [0.006, 12.724, 0.368], [0.098, 0.368, 13.001]], "sites_fractional": [["Hf", 0.0506, 0.0594, 0.1118], ["O", 0.1436, 0.0135, 0.4259], ["Ba", 0.2268, 0.2911, 0.0418], ["Ba", 0.2183, 0.5443, 0.1883], ["O", 0.8355, 0.3369, 0.7364], ["Ba", 0.6896, 0.1582, 0.1038], ["Ba", 0.7446, 0.299, 0.3946], ["O", 0.3857, 0.5238, 0.3349], ["O", 0.2119, 0.0975, 0.1286], ["O", 0.5782, 0.3691, 0.2159], ["O", 0.3373, 0.9753, 0.8704], ["Hf", 0.4848, 0.3908, 0.0779], ["O", 0.9056, 0.8363, 0.9922], ["O", 0.193, 0.3247, 0.8469], ["O", 0.7751, 0.2997, 0.9704], ["Ba", 0.2236, 0.4862, 0.4739], ["O", 0.9369, 0.8109, 0.4603], ["O", 0.5955, 0.1366, 0.4251], ["Ba", 0.7172, 0.4747, 0.8608], ["Ba", 0.1217, 0.1965, 0.4865], ["Ba", 0.8412, 0.7301, 0.8208], ["Ba", 0.5446, 0.9106, 0.7916], ["Ba", 0.5776, 0.523, 0.5724], ["Ba", 0.4235, 0.0579, 0.0258], ["O", 0.3445, 0.5594, 0.6164], ["O", 0.8649, 0.1143, 0.5143], ["O", 0.5967, 0.5045, 0.0294], ["O", 0.221, 0.7893, 0.5849], ["Ba", 0.3598, 0.444, 0.8057], ["Ba", 0.1426, 0.8127, 0.3956], ["O", 0.5005, 0.0974, 0.2132], ["Ba", 0.1758, 0.8421, 0.8911], ["O", 0.8631, 0.7049, 0.1881], ["O", 0.0307, 0.0875, 0.9646], ["Ba", 0.6698, 0.5658, 0.2137], ["Ba", 0.7155, 0.7733, 0.5471], ["Ba", 0.8982, 0.6197, 0.3695], ["O", 0.5347, 0.377, 0.7314], ["Ba", 0.938, 0.5034, 0.6582], ["O", 0.0085, 0.8719, 0.7811], ["O", 0.4744, 0.7756, 0.644], ["O", 0.4827, 0.2662, 0.9947], ["O", 0.7612, 0.9491, 0.6707], ["Ba", 0.1989, 0.1282, 0.7903], ["Ba", 0.3554, 0.9617, 0.5536], ["Hf", 0.4425, 0.3802, 0.3256], ["O", 0.7006, 0.2026, 0.6241], ["O", 0.1238, 0.6109, 0.358], ["O", 0.0838, 0.4278, 0.0806], ["O", 0.5239, 0.7293, 0.1533], ["O", 0.438, 0.9336, 0.3682], ["Ba", 0.1212, 0.5538, 0.9294], ["Ba", 0.689, 0.8508, 0.082], ["Ba", 0.8684, 0.0012, 0.8561], ["Ba", 0.47, 0.6664, 0.9804], ["Hf", 0.9844, 0.7807, 0.1114], ["O", 0.5562, 0.3802, 0.443], ["O", 0.2903, 0.6798, 0.8155], ["O", 0.6481, 0.7629, 0.9045], ["Hf", 0.3287, 0.7018, 0.6666], ["O", 0.9771, 0.1455, 0.7208], ["O", 0.2653, 0.1375, 0.6112], ["O", 0.6383, 0.0355, 0.9562], ["Ba", 0.8897, 0.986, 0.3472], ["O", 0.5355, 0.044, 0.6342], ["O", 0.8349, 0.4509, 0.2911], ["O", 0.6495, 0.6529, 0.4066], ["Ba", 0.8961, 0.3626, 0.1384], ["Ba", 0.4677, 0.7285, 0.3373], ["Ba", 0.9697, 0.2895, 0.8807], ["Hf", 0.6919, 0.0525, 0.5646], ["O", 0.7111, 0.9879, 0.2317], ["O", 0.1213, 0.7033, 0.063], ["O", 0.0299, 0.9124, 0.1797], ["O", 0.3525, 0.3569, 0.1892], ["O", 0.9317, 0.5365, 0.8489], ["O", 0.6899, 0.9491, 0.4494], ["Ba", 0.6345, 0.2236, 0.8236], ["Ba", 0.3079, 0.1149, 0.3005], ["O", 0.3554, 0.4789, 0.0085], ["Ba", 0.4673, 0.2373, 0.5765], ["Hf", 0.5816, 0.0173, 0.3318], ["Ba", 0.9979, 0.9428, 0.6019], ["Hf", 0.873, 0.2313, 0.6297], ["O", 0.7616, 0.6004, 0.6647], ["O", 0.9536, 0.3375, 0.5379], ["O", 0.3186, 0.2996, 0.409], ["O", 0.948, 0.1545, 0.1809]]}, "run_times": ["r²SCAN and HSE06 on the channel's crystal in our DFT code (8 atoms): 8 s on 16 vCPUs (Intel Xeon).", "melt and quench of the insulator on the channel with PET-MAD, 10 runs (268 atoms): 663 to 1,991 s each on 16 vCPUs (AMD EPYC, Intel Xeon).", "r²SCAN relaxation of the stack in our DFT code, 10 runs (364 atoms): 347 to 569 s each on 16 vCPUs (AMD EPYC, Intel Xeon).", "melt, quench and vibrations of the glass with PET-MAD, on its energy's gradient, 6 runs (88 atoms): 2,661 to 2,761 s each on 4 vCPUs (AMD EPYC).", "r²SCAN relaxation of the glass in our DFT code, 6 runs (88 atoms): 337 to 1,427 s each on 16 vCPUs (AMD EPYC, Intel Xeon).", "levels of the glass in our DFT code, once with HSE06 and twice with dielectric-dependent PBE0, 6 runs (88 atoms): 329 to 604 s each on 16 vCPUs (AMD EPYC)."]}